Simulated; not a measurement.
{"formula": "Sr2TiF7", "space_group": "P2_1/c", "property": "band gap", "method": {"name": "HSE06, without phonons or spin–orbit coupling", "program": "dft", "known_error": "In our tests on 44 magnetic insulators of 3d metals, HSE06 missed the measured gap, mostly an edge of absorption, by 0.7 eV on average, and was usually too wide."}, "notes": ["Excitations within a partly filled d shell can absorb light far below this gap.", "The remaining notes are on the crystal's structure and ground state.", "r²SCAN+U can choose the wrong magnetic order, or give one to a crystal that really has none.", "A U can give moments to a compound with one d electron that really has none, as it does the metal SrVO₃, and VO₂, whose ions really pair."], "caution": "The crystal's structure or ground state is in some doubt; see the notes after the results.", "structure": {"cell": {"a": 5.4, "b": 12.13, "c": 8.18, "beta": 90.2}, "sites": [["Sr", "4e", 0.235, 0.0613, 0.3233], ["Sr", "4e", 0.2362, 0.721, 0.4464], ["Ti", "4e", 0.2818, 0.1245, 0.7865], ["F", "4e", 0.016, 0.2462, 0.305], ["F", "4e", 0.0171, 0.1042, 0.5932], ["F", "4e", 0.2026, 0.138, 0.023], ["F", "4e", 0.2098, 0.5372, 0.2815], ["F", "4e", 0.3863, 0.573, 0.6247], ["F", "4e", 0.4843, 0.2326, 0.2977], ["F", "4e", 0.4863, 0.1044, 0.5787]], "relaxed_in": "r²SCAN+U (U = 1.4 eV on Ti)", "starting_structure": "a guess, made by putting other elements into another crystal's structure, and relaxing or resizing it with learned potentials"}, "values": {"band_gap_eV": 3.27, "gap_type": "direct", "valence_top_at": "Γ", "conduction_bottom_at": "Γ", "least_direct_gap_eV": 3.27, "sizes_of_the_largest_moments_within_atomic_spheres_μB": {"Ti": 0.73}}, "ground_state": {"method": "r²SCAN+U", "program": "dft", "energy_above_hull_meV_per_atom": 0, "band_gap_eV": 1.98, "magnetic_order": "ferromagnetic", "kind_of_order_is_decided_in_this_method": false}, "notes_on_the_results": {"notes": ["Both edges belong to the majority spin.", "The remaining notes are on the crystal's structure and ground state.", "The magnetic order is undecided, since the lowest states are too close to rank with confidence."]}, "run_times": {"this_property": ["HSE06 single point with band energies (40 atoms, 16 k-points, bands at 4 k-points, spin-polarised): 78 s on 32 vCPUs (AMD EPYC)."]}}